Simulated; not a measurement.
{"formula": "Rb2KIrF6", "space_group": "Fm-3m", "property": "refractive index and optical absorption", "method": {"name": "r²SCAN by independent particles, moved to HSE06's gap, without excitons, local fields, phonons or spin–orbit coupling", "program": "dft", "known_error": "In our tests on 54 crystals with direct gaps over 1.2 eV, it missed the refractive index measured below the gap by 3% on average, while Abbe numbers were about a quarter too high, and absorption near the edge was often only half the measured."}, "notes": ["If p, d or f levels of Ir form a band edge, spin–orbit coupling mixes them, which can brighten a weak or forbidden transition, though not one that parity forbids.", "If this gap lies between the filled and the empty d levels of Ir, excitations within that shell can absorb light far below it.", "The onsets share the error of HSE06's gap. We have no test on such crystals, and in our tests on nine compounds of Pd, Pt or Ir without moments, none an oxide, fluoride or chloride, HSE06 missed the measured gap by 0.3 eV on average, either way.", "The remaining notes are on the crystal's structure and ground state.", "In our tests on compounds of Rh, Ir, Pd, Pt or Au with oxygen or a halogen, the gap in r²SCAN was typically 30 to 50% narrower than HSE06's, which may itself be too wide.", "With spin–orbit coupling a gap in r²SCAN is usually too narrow, so it needn't be nearer the real one than the gap without."], "caution": "Some of these results are doubtful; see the notes after them.", "structure": {"cell": {"a": 8.951}, "sites": [["Rb", "8c", 0.25, 0.25, 0.25], ["K", "4a", 0, 0, 0], ["Ir", "4b", 0.5, 0.5, 0.5], ["F", "24e", 0.2755, 0, 0]], "relaxed_in": "r²SCAN", "starting_structure": "a calculated one from the Materials Project"}, "values": {"refractive_index_at_long_wavelengths": 1.5, "electronic_permittivity": 2.26, "refractive_index_at_589_nm": 1.51, "abbe_number": 80, "onset_of_direct_absorption_at_1_per_μm_eV": 8.31, "onset_above_band_gap_eV": 3.59, "onset_of_direct_absorption_at_10_per_μm_eV": 9.2, "direct_absorption_at_589_nm_per_μm": 0, "efficiency_of_an_ideal_solar_cell_0.5_μm_thick_by_direct_absorption_percent": 0.0}, "ground_state": {"method": "r²SCAN", "program": "dft", "energy_above_hull_meV_per_atom": 8, "magnetic_order": "none"}, "notes_on_the_results": {"notes": ["Every transition is moved up by 1.65 eV, which makes the least direct gap 4.79 eV, as in HSE06. The band gap in HSE06 is 4.72 eV, and without phonons nothing is absorbed between the two.", "The transition across r²SCAN's least direct gap, at X, is forbidden or nearly so: its Kane energy 2|p|²/m is under 0.01 eV. No transition at that point up to 3.0 eV higher has a mean Kane energy of 1 eV.", "Direct absorption that is under 1 per μm, but can still matter in a thick piece, begins at the least direct gap of 4.79 eV.", "Up to 12 eV, the mean ε₂, smoothed by 0.1 eV, has peaks of 4.4 at 9.4 eV, 5.8 at 10.3 eV and 0.88 at 11.7 eV.", "Spin–orbit coupling, which is left out, narrows the least direct gap by 0.42 eV, and may move the onsets by as much.", "The remaining notes are on the crystal's structure and ground state.", "The crystal lies 8 meV per atom above another structure of this formula, one built by analogy with a form of Rb₂KGaF₆, in space group I4/m."]}, "run_times": {"this_property": ["HSE06 single point with band energies (10 atoms, 3×3×3 k-mesh, bands at 4 k-points): 6 s on 16 vCPUs (AMD EPYC).", "r²SCAN single point with independent-particle optics (10 atoms, 5×5×5 k-mesh, 85 bands, k·p interpolation between the k-points): 22 s on 4 vCPUs (Intel Xeon).", "r²SCAN single point with independent-particle optics (10 atoms, 5×5×5 k-mesh, 1 k-point for the optics, 23 empty bands): 8 s on 4 vCPUs (Intel Xeon).", "Together these used 3.6 vCPU-minutes."]}}